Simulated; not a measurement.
{"formula": "Cs2TiO2S", "space_group": "Cmcm", "property": "effective masses", "method": {"name": "r²SCAN without spin–orbit coupling or phonons, as the bare bands' conductivity masses, averaged over each edge's carriers at 300 K", "program": "The DFT code and BoltzTraP2 26.3.1", "known_error": "In our tests against HSE06 with spin–orbit coupling, r²SCAN's mean masses were 8% off for the electrons of 12 semiconductors and 13% off for the holes of nine, which were mostly too light."}, "notes": ["A carrier's mass is the harmonic mean over directions.", "The distance to the next band is the least at one k-point, among the states within 0.1 eV of the edge.", "Coordinates of k are in the reciprocal axes of the conventional cell.", "The remaining notes are on the crystal's structure and ground state.", "The gap in r²SCAN is typically 20 to 30% too narrow, by our tests."], "values": {"electron_mass_mₑ": 1.2, "electron_masses_by_direction_mₑ": {"along c": 0.8, "along b": 1.7, "along a": 1.7}, "electron_density_of_states_mass_mₑ": 1.2, "effective_density_of_conduction_states_at_300_K_per_cm3": 3.4e+19, "conduction_bottom_at": "zone-boundary point k = (1, 0, 0)", "distance_to_the_next_conduction_band_eV": 0.09, "hole_mass_mₑ": 1.5, "hole_masses_by_direction_mₑ": {"along b": 0.96, "along c": 1.4, "along a": 4.4}, "hole_density_of_states_mass_mₑ": 1.6, "effective_density_of_valence_states_at_300_K_per_cm3": 5.1e+19, "valence_top_at": "Γ", "distance_to_the_next_valence_band_eV": 0.34}, "structure": {"cell": {"a": 11.357, "b": 8.758, "c": 5.604}, "sites": [["Cs", "8g", 0.1733, 0.1615, 0.25], ["Ti", "4c", 0, 0.557, 0.25], ["O", "8e", 0.3907, 0, 0], ["S", "4c", 0, 0.82, 0.25]], "relaxed_in": "r²SCAN", "starting_structure": "a calculated one, made by putting other elements into a structure from the Materials Project or the Crystallography Open Database and relaxing it with the learned potential PET-OMat"}, "ground_state": {"method": "r²SCAN", "program": "dft", "energy_above_hull_meV_per_atom": 0, "magnetic_order": "none"}, "run_times": {"this_property": ["r²SCAN single point with band energies (12 atoms, 36 k-points, bands at 42 k-points): 33 s on 4 vCPUs (Intel Xeon).", "r²SCAN single point with band energies, 4 runs (12 atoms, 36 k-points): from 12 s (bands at 201 k-points) to 31 s (bands at 320 k-points) on 16 vCPUs (Intel Xeon), summing to 90 s.", "BoltzTraP2, band interpolation and Boltzmann transport (12 atoms, 6 bands, 413 irreducible k-points): 4 s on 4 vCPUs (AMD EPYC).", "Together these used 26 vCPU-minutes."]}}